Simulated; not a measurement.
{"formula": "BaCaGe3", "space_group": "Cmcm", "property": "relaxed structure and formation energy", "method": {"name": "r²SCAN", "program": "dft", "known_error": "On alloys and other crystals with few anions or none in our tests, it missed measured formation enthalpies by 0.05 eV per atom and volumes by 1.5% on average. Its competing phases and elements may have used any of our builds. Put on one zero, their energies agreed within 0.13 meV per atom in nine of ten, but about one magnetic run in fifty ended in another state."}, "notes": ["A learned potential took the relaxation's first steps, and DFT finished it. No distortion of lower symmetry was looked for, except any that an order of spins or orbitals brings, so the crystal may be unstable against one.", "The hull is built from a list of measured and predicted phases of these elements, in the same method. Most of those were relaxed by a learned potential and then loosely by DFT, which in a few left the potential's cell as it was.", "The states at the Fermi level are averaged over about 0.1 eV.", "A label such as Ge1 counts that element's sites, in the structure's order.", "The formation energy is relative to bcc Ba, fcc Ca and diamond Ge.", "Our list of phases has no other structure of this formula, so none was compared."], "structure": {"cell": {"a": 4.706, "b": 28.379, "c": 4.092}, "sites": [["Ba", "4c", 0, 0.0787, 0.25], ["Ca", "4c", 0, 0.7948, 0.25], ["Ge", "4c", 0, 0.3679, 0.25], ["Ge", "4c", 0, 0.4754, 0.25], ["Ge", "4c", 0, 0.6864, 0.25]], "relaxed_in": "r²SCAN", "before_relaxation": {"source": "a calculated one from the Alexandria database", "space_group": "Cmcm", "cell": {"a": 4.748, "b": 27.824, "c": 4.194}, "sites": [["Ba", "4c", 0, 0.0779, 0.25], ["Ca", "4c", 0, 0.7957, 0.25], ["Ge", "4c", 0, 0.3707, 0.25], ["Ge", "4c", 0, 0.4742, 0.25], ["Ge", "4c", 0, 0.685, 0.25]]}}, "values": {"formation_energy_eV_per_atom": -0.622, "energy_above_hull_meV_per_atom": 59, "cohesive_energy_eV_per_atom": 3.77, "band_gap_eV": 0.0, "states_at_fermi_level_per_eV_per_atom": 0.37, "unenhanced_sommerfeld_coefficient_mJ_per_K2_per_mol_of_atoms": 0.88, "density_g_per_cm3": 4.8, "volume_Å3_per_atom": 27.32, "magnetic_order": "none", "dimensions_of_bonding": 3, "is_polar": false, "nearest_neighbours_Å": {"Ge–Ge": 2.48, "Ca–Ge": 3.08, "Ba–Ge": 3.47}, "neighbours": {"Ba": "12 Ge at 3.47 to 3.86 Å and 2 Ba at 4.09 Å", "Ca": "7 Ge (1 at 3.08, 2 at 3.14 and 4 at 3.16 Å)", "Ge1": "3 Ge (2 at 2.56 and 1 at 3.05 Å, the nearest two 106° apart), 2 Ca at 3.14 Å and 4 Ba at 3.47 Å", "Ge2": "3 Ge (2 at 2.48 and 1 at 3.05 Å, the nearest two 111° apart) and 6 Ba (4 at 3.48 and 2 at 3.76 Å)", "Ge3": "2 Ge at 2.56 Å (106° apart), 5 Ca (1 at 3.08 and 4 at 3.16 Å) and 2 Ba at 3.86 Å"}, "lowest_mixture_of_other_formulas": [{"formula": "BaGe2", "space_group": "Pnma", "share_of_atoms": 0.6, "formation_energy_eV_per_atom": -0.631, "structure_is_from": "the Materials Project"}, {"formula": "CaGe", "space_group": "Cmcm", "share_of_atoms": 0.4, "formation_energy_eV_per_atom": -0.757, "structure_is_from": "the Materials Project"}], "energy_above_that_mixture_meV_per_atom": 59}, "notes_on_the_results": {"notes": ["No moments survive from a start with parallel spins."]}, "run_times": {"relaxation_and_ground_state": ["The learned potential PET-MAD, first guess at the structure, which DFT may not use (10 atoms): 16 s on 4 vCPUs (AMD EPYC).", "r²SCAN single point, 4 runs (10 atoms): from 11 s (112 k-points, light settings) to 27 s (336 k-points) on 4 vCPUs (AMD EPYC), summing to 68 s.", "r²SCAN relaxation, 2 runs (10 atoms): 16 s (140 k-points, 6 steps) and 19 s (144 k-points, 9 steps) on 16 vCPUs (AMD EPYC).", "r²SCAN single point with band energies (10 atoms, 168 k-points, bands at 166 k-points): 15 s on 16 vCPUs (AMD EPYC).", "Together these used 19 vCPU-minutes."]}}